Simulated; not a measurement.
{"formula": "Co3Ir", "space_group": "Pmmm", "property": "electric field gradients and quadrupole couplings", "method": {"name": "r²SCAN", "program": "dft", "known_error": "These runs use the DFT code's usual PAW data, as the ground state did."}, "notes": ["The gradients are for atoms at rest. Vzz is the tensor's principal value of largest size. A coupling is the size of eQVzz/h, for the isotope's tabulated quadrupole moment Q (Stone, IAEA, INDC(NDS)-0833, 2021). A site's number counts its element's sites in the structure's order.", "Spin–orbit coupling is left out, which can move the gradients at and beside Ir. In our tests it moved some heavy elements' by next to nothing, and Bi's in Bi₂Se₃ by over half.", "The gradients are those of the magnetic state, whose order, uneven filling of the orbitals or slight distortion can give a site a gradient or an asymmetry that the structure's symmetry forbids. Where it makes a site's atoms differ, the largest is given. An NQR line leaves out the hyperfine field of that order, which would split it.", "The remaining notes are on the crystal's structure and ground state.", "r²SCAN puts the magnetic metals Cr, Fe and Co too low in energy beside many of their compounds, so one that has been made can seem unstable, most of all where that element is among its competing phases.", "The magnetic orders were compared without spin–orbit coupling, which is strong on Ir, and can change which is lowest.", "r²SCAN can give a metal moments that are too large, or that the real one lacks, and can choose the wrong order."], "caution": "Some of these results are doubtful; see the notes after them.", "structure": {"cell": {"a": 2.632, "b": 3.532, "c": 5.17}, "sites": [["Co", "1a", 0, 0, 0], ["Co", "2t", 0.5, 0.5, 0.2372], ["Ir", "1c", 0, 0, 0.5]], "relaxed_in": "r²SCAN", "starting_structure": "a calculated one from the Alexandria database"}, "values": {"sites": {"Co1": {"Vzz_1e21_V_per_m2": -2.31, "asymmetry": 0.83, "isotope": "59Co", "quadrupole_coupling_size_MHz": 23.5, "highest_NQR_line_MHz": 4.66}, "Co2": {"Vzz_1e21_V_per_m2": -0.66, "asymmetry": 0.5, "isotope": "59Co", "quadrupole_coupling_size_MHz": 6.74, "highest_NQR_line_MHz": 1.41}, "Ir": {"Vzz_1e21_V_per_m2": -10.3, "asymmetry": 0.81, "Vzz_axis": "along a (towards a neighbouring Ir)", "isotope": "191Ir", "quadrupole_coupling_size_MHz": 204, "highest_NQR_line_MHz": 113}}}, "ground_state": {"method": "r²SCAN", "program": "dft", "energy_above_hull_meV_per_atom": 45, "magnetic_order": "ferromagnetic"}, "notes_on_the_results": {"notes": ["By Löwdin's projections in the DFT code, Ir's d orbitals hold 8.11 electrons, and dxy + dx²−y² − (dxz + dyz)/2 − dz² is +0.09, with z along the axis of Vzz. These counts move charge from anions to cations, so they compare only between sites with like neighbours, and to about 0.03 electron. A positive imbalance makes Vzz more positive, but uneven p orbitals, which aren't counted, often outweigh it.", "The gradient at Ir is less sure than the known error says.", "At Co1 and Co2, a coarser mesh of k-points may change the gradient by up to a quarter, or by 0.04 × 10²¹ V/m² where it is small.", "Where the asymmetry is near 1, Vzz's sign and axis say little.", "The remaining notes are on the crystal's structure and ground state.", "Another structure of this formula, one built by analogy with a form of Mn₃Ir, in space group P6_3/mmc, lies 29 meV per atom below the crystal."]}, "run_times": {"this_property": ["r²SCAN single point with electric field gradients (4 atoms, 20,700 k-points, spin-polarised): 3.9 min on 16 vCPUs (Intel Xeon).", "r²SCAN single point with electric field gradients on a coarser k-mesh as a check (4 atoms, 7,744 k-points, spin-polarised): 86 s on 16 vCPUs (Intel Xeon).", "r²SCAN single point (4 atoms, 4,500 k-points, spin-polarised): 39 s on 16 vCPUs (AMD EPYC).", "Together these used 95 vCPU-minutes."]}}